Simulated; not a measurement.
{"property": "hyperfine couplings of a paramagnetic defect, as ESR and ENDOR would see them", "host": "wurtzite AlN", "formula": "AlN", "defect": "Be on a site of Al next to C on a site of N", "symbol": "Be_Al–C_N", "charge": 1, "spin_S": "1/2", "method": "Every coupling is calculated by DFT, and not measured, in the plane-wave PAW program VASP 6.6.1 (a patched build), with the tensors as in Szász, Hornos, Marsman and Gali (Phys. Rev. B 88, 075202). Each is under its method's name: the screened hybrid HSE06; DD-PBE0, an unscreened hybrid with a share of 1/ε∞ = 0.236 of exact exchange (with ε∞ from r²SCAN in our DFT code); the meta-GGA r²SCAN; or the GGA PBEsol. With less exact exchange a trapped carrier tends to spread further. The cell has 160 sites, on r²SCAN's lattice from our DFT code, with the Γ point alone, a cutoff of 400 eV and the PAW files Al_GW, Be_sv, C and N. The starting structure and the spin came from an earlier search over sites, shapes and spins, in r²SCAN and HSE06 in our DFT code. HSE06 relaxed it at that spin, aiming at forces under 0.05 eV/Å. Each method was then made self-consistent at that one structure and spin, from HSE06's orbitals. To show the one k-point's error, which is probably smaller in the hybrids, PBEsol was also run on a 2×2×2 Monkhorst–Pack mesh. The contact term includes VASP's perturbative term for the core's polarisation at C and N, which VASP finds with a GGA's potential in every method. It leaves out the frozen core's polarisation at Al. The calculation is scalar-relativistic, with no spin–orbit coupling, and so has no g shift and no orbital term. It has no vibrations either. Nuclear spins, moments and abundances are from EasySpin's table, after Stone (IAEA INDC(NDS)-0658 and 0650).", "lab_check": "For nuclei other than transition-metal guests' own, the method passed its check against 73 measured couplings of 45 centres: HSE06's median error in a coupling's size was 7%, with 65 within 30%. DD-PBE0's was 7%, r²SCAN's 10% and PBEsol's 19%. HSE06's median error in 16 measured quadrupole couplings' sizes was 8%, and 58 of 71 centres had the point group of their source's model. Signs weren't checked, and many of the measured values were read from abstracts or from others' tables. Another 8 measured centres have no finished calculation.", "known_error": "In tests in HSE06 on a few centres, the largest coupling of the atom with the most spin changed by up to 7% in a cell twice as large (5 centres, in SiC, AlN, Si₃N₄ and HfO₂), by up to 3% with a higher cutoff and finer grids (9 centres), and by under 1% when relaxed further (10). In the first two of those tests, weaker couplings changed by up to 11% and 6%. All of those were at the Γ point. For five more centres in smaller cells of InGaZnO₄, In₂O₃ and ZnO, three of them at a mean-value point, the higher cutoff and finer grids changed none by over 4%. In narrower gaps the spin reaches further, and the errors are larger: for Se⁺ in Si, in PBEsol, 512 sites on a mesh changed the nearest Si's coupling by about 20%, and a weaker one by over a factor of two. Each PAW file was tested on a few small radicals or free ions, against all-electron X2C in PySCF in the same functional, with the coupling's operator by our own code. Each isotope below has VASP's error in a for the worst test with s-like spin, and for the worst with pure p or d spin, whose a comes from polarisation alone, where there was such a test. Those errors are percentages of the all-electron HSE06 value, and a positive one lies on the side away from zero. With p or d spin, much of r²SCAN's and PBEsol's difference from HSE06 in a is this error in the core's treatment, so b and the atoms' spins compare the functionals more fairly. The field gradients weren't tested in that way. Quadrupole couplings of B, Zn, Ga, Ge and In may be somewhat off. Searching 61 defects again, with three times the random moves, found a lower state at 7 of their 183 stable charges (4%).", "definitions": "Couplings are for H = S·A·I, with the state's whole spin S, and include the sign of the isotope's magnetic moment. The isotropic part a is the contact term. The axial part b is half of the dipolar principal value of largest size, so an axial tensor has a + 2b along its axis and a − b across it. At g = 2, 28.0 MHz splits a line by 1 mT. Vzz is the electric field gradient's principal value of largest size, and η is |Vxx − Vyy|/|Vzz|. In the methods other than HSE06, b and Vzz are from the principal values whose axes lie nearest to HSE06's. An atom's spin is the net spin, in electrons, of all the space that is nearer to it than to any other atom, so a vacancy's is shared among its neighbours. The parts by angular momentum are those within its PAW sphere, which misses much of a diffuse orbital and can take in some of a neighbour's. Places are in Å from the defect's middle. They and the axes are in the Cartesian frame of the primitive cell below. A small v is a vacancy.", "notes": ["In the search this charge was never the lowest, at any Fermi level in the gap, so it would be seen only out of equilibrium, as after light or irradiation.", "The quadrupole coupling of Al may be somewhat too small, through its PAW file.", "The quadrupole coupling of Be may be somewhat too large, through its PAW file.", "In r²SCAN the a of Be is a little rough. "], "structure_in_HSE06": {"in_words": "One Be lies 0.37 Å from a 4-fold site of Al, with 3 N at 1.68 to 1.71 Å and 1 C at 1.85 Å. One C lies 0.58 Å from a 4-fold site of N, with 1 N at 1.53 Å, 1 Be at 1.85 Å and 3 Al at 1.94 to 2.23 Å. Those two atoms are 1.85 Å apart. Of the host's other atoms, these have drawn apart: Al–N from 1.90 to 3.40 Å.", "atoms_as_element_x_y_z_spin": ["Be -0.30 0.18 -0.86 0.00", "C 0.30 -0.18 0.86 0.56", "N 1.09 -0.63 -0.38 0.12", "N -0.10 1.82 -1.26 0.01", "N -1.64 -0.82 -1.26 0.01", "Al 1.69 -0.97 1.96 0.01", "Al -1.58 -0.90 1.77 0.06", "Al -0.01 1.83 1.77 0.06", "Al 1.47 -0.84 -3.75 0.00"]}, "spin_on_all_atoms_by_element": {"HSE06": {"Al": 0.18, "Be": 0.0, "C": 0.56, "N": 0.26}, "DD-PBE0": {"Al": 0.18, "Be": 0.0, "C": 0.56, "N": 0.26}, "r²SCAN": {"Al": 0.17, "Be": -0.01, "C": 0.56, "N": 0.27}, "PBEsol": {"Al": 0.19, "Be": 0.0, "C": 0.5, "N": 0.31}, "PBEsol on the mesh": {"Al": 0.19, "Be": 0.0, "C": 0.5, "N": 0.31}}, "isotopes": {"¹³C": {"I": "1/2", "γ/2π_MHz/T": 10.708, "natural_abundance_percent": 1.07, "tests_on_radicals": {"with s-like spin": {"all_electron_a_in_HSE06_MHz": 288, "VASP's_error_percent": {"HSE06": 1, "r²SCAN": 9, "PBEsol": 5}}, "with pure p spin": {"all_electron_a_in_HSE06_MHz": 83.2, "VASP's_error_percent": {"HSE06": 5, "r²SCAN": 40, "PBEsol": 19}}, "VASP's_error_in_b_in_HSE06_percent": 3}}, "⁹Be": {"I": "3/2", "γ/2π_MHz/T": -5.983, "Q_barn": 0.0529, "natural_abundance_percent": 100.0, "tests_on_radicals": {"with s-like spin": {"all_electron_a_in_HSE06_MHz": -180, "VASP's_error_percent": {"HSE06": 0, "r²SCAN": -8, "PBEsol": 1}}, "VASP's_error_in_b_in_HSE06_percent": -4}}, "²⁷Al": {"I": "5/2", "γ/2π_MHz/T": 11.103, "Q_barn": 0.1466, "natural_abundance_percent": 100.0, "tests_on_radicals": {"with s-like spin": {"all_electron_a_in_HSE06_MHz": 640, "VASP's_error_percent": {"HSE06": -1, "r²SCAN": -5, "PBEsol": 0}}, "with pure p spin": {"all_electron_a_in_HSE06_MHz": -118, "VASP's_error_percent": {"HSE06": 4, "r²SCAN": 11, "PBEsol": -4}}, "VASP's_error_in_b_in_HSE06_percent": 0}}, "¹⁴N": {"I": "1", "γ/2π_MHz/T": 3.078, "Q_barn": 0.02044, "natural_abundance_percent": 99.632, "tests_on_radicals": {"with s-like spin": {"all_electron_a_in_HSE06_MHz": 127, "VASP's_error_percent": {"HSE06": 2, "r²SCAN": 13, "PBEsol": 5}}, "with pure p spin": {"all_electron_a_in_HSE06_MHz": 26.2, "VASP's_error_percent": {"HSE06": 6, "r²SCAN": 67, "PBEsol": 22}}, "VASP's_error_in_b_in_HSE06_percent": 3}}}, "about_the_shells": "No symmetry was imposed on the runs. The approximate point group has those of the crystal's operations that keep the nearby atoms within 0.07 Å (0.2 Å in a flexible network, if its bonds match), and the main spins and their couplings within 15%, in HSE06 or on a mesh if one was run. Spins and tensors are averaged over it, since the supercell and its k-point often have less symmetry than the defect. Where they split like nuclei by more than that, the group found is too low. A shell is the nuclei of one element that lie about as far from the defect's middle and whose principal values match within about 5% of the largest, by symmetry or by chance. Its values are their mean, and its place, neighbours and axis are those of one of them. Only the defect's own atoms, those with the most spin and the most strongly coupled are given, and none that lies nearly as close to the defect's image in the next cell. The values are for one frozen structure, whose spin can be gathered on fewer atoms than ESR finds. A real centre that hops or tunnels between like distortions shows their average, and one on another of the host's sites may differ.", "approximate_point_group": "Cs", "shells": [{"nucleus": "¹³C", "count": 1, "role": "the defect's own and the one with the most spin in HSE06", "place_Å": "0.30 -0.18 0.86", "neighbours": "1 N at 1.53 Å, 1 Be at 1.85 Å and 3 Al at 1.94 to 2.23 Å", "spin_on_each_atom": {"HSE06": 0.563, "DD-PBE0": 0.561, "r²SCAN": 0.563, "PBEsol": 0.503, "PBEsol on the mesh": 0.503}, "spin_in_its_sphere_in_HSE06": {"s": 0.016, "p": 0.283}, "isotropic_a_MHz": {"HSE06": 39.8, "DD-PBE0": 38.3, "r²SCAN": 92.7, "PBEsol": 31.6, "PBEsol on the mesh": 31.4}, "core's_part_of_a_in_HSE06_MHz": -59.3, "axial_b_MHz": {"HSE06": 52.6, "DD-PBE0": 52.5, "r²SCAN": 54.6, "PBEsol": 46.5, "PBEsol on the mesh": 46.5}, "principal_values_in_HSE06_MHz": [145, -13.3, -12.3], "axis_of_b_in_HSE06": "0.50 0.87 0.00"}, {"nucleus": "⁹Be", "count": 1, "role": "the defect's own", "place_Å": "-0.30 0.18 -0.86", "from_the_nearest_atom_with_the_most_spin_Å": 1.85, "neighbours": "3 N at 1.68 to 1.71 Å and 1 C at 1.85 Å", "spin_on_each_atom": {"HSE06": -0.003, "DD-PBE0": -0.003, "r²SCAN": -0.005, "PBEsol": -0.002, "PBEsol on the mesh": -0.002}, "spin_in_its_sphere_in_HSE06": {"s": -0.001, "p": -0.004}, "isotropic_a_MHz": {"HSE06": 1.55, "DD-PBE0": 1.53, "r²SCAN": 2.15, "PBEsol": 1.32, "PBEsol on the mesh": 1.32}, "axial_b_MHz": {"HSE06": -0.65, "DD-PBE0": -0.65, "r²SCAN": -0.63, "PBEsol": -0.58, "PBEsol on the mesh": -0.58}, "principal_values_in_HSE06_MHz": [2.27, 2.13, 0.26], "axis_of_b_in_HSE06": "0.41 -0.24 0.88", "quadrupole_coupling_eQVzz/h_MHz": {"HSE06": 1.12, "DD-PBE0": 1.11, "r²SCAN": 1.07, "PBEsol": 1.02, "PBEsol on the mesh": 1.02}, "η_in_HSE06": 0.64}, {"nucleus": "²⁷Al", "count": 2, "place_Å": "-0.01 1.83 1.77", "from_the_nearest_atom_with_the_most_spin_Å": 2.23, "neighbours": "3 N at 1.85 to 1.91 Å and 1 C at 2.23 Å", "spin_on_each_atom": {"HSE06": 0.062, "DD-PBE0": 0.062, "r²SCAN": 0.06, "PBEsol": 0.059, "PBEsol on the mesh": 0.06}, "spin_in_its_sphere_in_HSE06": {"s": 0.007, "p": 0.021, "d": 0.008}, "isotropic_a_MHz": {"HSE06": 55.6, "DD-PBE0": 55.9, "r²SCAN": 57.5, "PBEsol": 58.4, "PBEsol on the mesh": 60.3}, "axial_b_MHz": {"HSE06": 10.3, "DD-PBE0": 10.3, "r²SCAN": 9.81, "PBEsol": 9.51, "PBEsol on the mesh": 9.54}, "principal_values_in_HSE06_MHz": [76.1, 45.6, 44.9], "axis_of_b_in_HSE06": "-0.16 0.90 0.41", "quadrupole_coupling_eQVzz/h_MHz": {"HSE06": 12.5, "DD-PBE0": 12.5, "r²SCAN": 11.8, "PBEsol": 11.6, "PBEsol on the mesh": 11.6}, "η_in_HSE06": 0.59}, {"nucleus": "²⁷Al", "count": 2, "place_Å": "1.42 -2.62 -0.47", "from_the_nearest_atom_with_the_most_spin_Å": 3.0, "neighbours": "4 N at 1.87 to 2.02 Å", "spin_on_each_atom": {"HSE06": 0.017, "DD-PBE0": 0.017, "r²SCAN": 0.017, "PBEsol": 0.019, "PBEsol on the mesh": 0.019}, "spin_in_its_sphere_in_HSE06": {"s": 0.004, "p": 0.008, "d": 0.002}, "isotropic_a_MHz": {"HSE06": 31.3, "DD-PBE0": 31.7, "r²SCAN": 34.1, "PBEsol": 33.3, "PBEsol on the mesh": 33.8}, "axial_b_MHz": {"HSE06": 3.79, "DD-PBE0": 3.82, "r²SCAN": 3.75, "PBEsol": 4.14, "PBEsol on the mesh": 4.14}, "principal_values_in_HSE06_MHz": [38.9, 27.9, 27.2], "axis_of_b_in_HSE06": "-0.21 0.97 -0.08", "quadrupole_coupling_eQVzz/h_MHz": {"HSE06": 9.5, "DD-PBE0": 9.51, "r²SCAN": 9.06, "PBEsol": 9.3, "PBEsol on the mesh": 9.27}, "η_in_HSE06": 0.64}, {"nucleus": "²⁷Al", "count": 1, "place_Å": "1.69 -0.97 1.96", "from_the_nearest_atom_with_the_most_spin_Å": 1.94, "neighbours": "3 N at 1.86 to 1.88 Å and 1 C at 1.94 Å", "spin_on_each_atom": {"HSE06": 0.008, "DD-PBE0": 0.009, "r²SCAN": 0.006, "PBEsol": 0.01, "PBEsol on the mesh": 0.01}, "spin_in_its_sphere_in_HSE06": {"s": -0.002, "p": -0.003, "d": 0.004}, "isotropic_a_MHz": {"HSE06": -21.1, "DD-PBE0": -20.9, "r²SCAN": -23.0, "PBEsol": -16.9, "PBEsol on the mesh": -16.8}, "axial_b_MHz": {"HSE06": -0.45, "DD-PBE0": -0.45, "r²SCAN": -0.4, "PBEsol": -0.46, "PBEsol on the mesh": -0.49}, "principal_values_in_HSE06_MHz": [-22.0, -20.7, -20.6], "axis_of_b_in_HSE06": "0.74 -0.43 -0.52", "quadrupole_coupling_eQVzz/h_MHz": {"HSE06": 3.88, "DD-PBE0": 3.88, "r²SCAN": 3.61, "PBEsol": 3.79, "PBEsol on the mesh": 3.82}, "η_in_HSE06": 0.01}, {"nucleus": "¹⁴N", "count": 1, "place_Å": "1.09 -0.63 -0.38", "from_the_nearest_atom_with_the_most_spin_Å": 1.53, "neighbours": "1 C at 1.53 Å, 1 Be at 1.68 Å and 2 Al at 2.02 Å", "spin_on_each_atom": {"HSE06": 0.118, "DD-PBE0": 0.119, "r²SCAN": 0.116, "PBEsol": 0.133, "PBEsol on the mesh": 0.134}, "spin_in_its_sphere_in_HSE06": {"s": 0.002, "p": 0.075}, "isotropic_a_MHz": {"HSE06": 2.81, "DD-PBE0": 2.6, "r²SCAN": 8.14, "PBEsol": 1.22, "PBEsol on the mesh": 1.28}, "core's_part_of_a_in_HSE06_MHz": -6.03, "axial_b_MHz": {"HSE06": 6.68, "DD-PBE0": 6.7, "r²SCAN": 6.38, "PBEsol": 6.97, "PBEsol on the mesh": 7.06}, "principal_values_in_HSE06_MHz": [16.2, -4.18, -3.57], "axis_of_b_in_HSE06": "0.50 0.87 0.00", "quadrupole_coupling_eQVzz/h_MHz": {"HSE06": 4.2, "DD-PBE0": 4.2, "r²SCAN": 4.33, "PBEsol": 3.85, "PBEsol on the mesh": 3.82}, "η_in_HSE06": 0.5}, {"nucleus": "¹⁴N", "count": 2, "place_Å": "1.53 2.71 1.24", "from_the_nearest_atom_with_the_most_spin_Å": 3.16, "neighbours": "4 Al at 1.85 to 1.91 Å", "spin_on_each_atom": {"HSE06": 0.037, "DD-PBE0": 0.037, "r²SCAN": 0.039, "PBEsol": 0.042, "PBEsol on the mesh": 0.041}, "spin_in_its_sphere_in_HSE06": {"s": 0.003, "p": 0.026}, "isotropic_a_MHz": {"HSE06": 6.04, "DD-PBE0": 5.99, "r²SCAN": 7.03, "PBEsol": 5.08, "PBEsol on the mesh": 5.33}, "core's_part_of_a_in_HSE06_MHz": -1.89, "axial_b_MHz": {"HSE06": 2.06, "DD-PBE0": 2.06, "r²SCAN": 2.21, "PBEsol": 2.2, "PBEsol on the mesh": 2.17}, "principal_values_in_HSE06_MHz": [10.2, 3.99, 3.96], "axis_of_b_in_HSE06": "0.42 0.91 0.00", "quadrupole_coupling_eQVzz/h_MHz": {"HSE06": -0.37, "DD-PBE0": -0.37, "r²SCAN": -0.38, "PBEsol": -0.36, "PBEsol on the mesh": -0.37}, "η_in_HSE06": 0.7}, {"nucleus": "²⁷Al", "count": 2, "place_Å": "1.50 4.51 1.85", "from_the_nearest_atom_with_the_most_spin_Å": 4.93, "neighbours": "4 N at 1.88 to 1.90 Å", "spin_on_each_atom": {"HSE06": 0.004, "DD-PBE0": 0.004, "r²SCAN": 0.005, "PBEsol": 0.005, "PBEsol on the mesh": 0.005}, "spin_in_its_sphere_in_HSE06": {"s": 0.001, "p": 0.002, "d": 0.001}, "isotropic_a_MHz": {"HSE06": 7.19, "DD-PBE0": 7.32, "r²SCAN": 8.3, "PBEsol": 8.06, "PBEsol on the mesh": 8.86}, "axial_b_MHz": {"HSE06": 1.09, "DD-PBE0": 1.1, "r²SCAN": 1.18, "PBEsol": 1.25, "PBEsol on the mesh": 1.24}, "principal_values_in_HSE06_MHz": [9.37, 6.1, 6.09], "axis_of_b_in_HSE06": "-0.11 0.92 0.39", "quadrupole_coupling_eQVzz/h_MHz": {"HSE06": 1.93, "DD-PBE0": 1.93, "r²SCAN": 1.9, "PBEsol": 1.86, "PBEsol on the mesh": 1.83}, "η_in_HSE06": 0.8}], "agreement_between_methods": {"about": "Each is against HSE06. The overlap is 1 − Σ|s − s′|/Σ(|s| + |s′|) over all atoms, and is 1 where their spins are the same. The counts and the mean are over the shells above that have a principal value of 5 MHz or more in HSE06, and the mean is of the changes' sizes, in the principal value whose axis lies nearest to that of HSE06's largest. DD-PBE0 has nearly HSE06's share of exact exchange in this host, so their agreement is little test.", "DD-PBE0": {"overlap_of_the_atoms'_spins": 1.0, "shells_with_the_same_sign_of_a": "7 of 7", "same_strongest_shell": true, "mean_change_in_the_largest_principal_value_percent": 1}, "r²SCAN": {"overlap_of_the_atoms'_spins": 0.99, "shells_with_the_same_sign_of_a": "7 of 7", "same_strongest_shell": true, "mean_change_in_the_largest_principal_value_percent": 16}, "PBEsol": {"overlap_of_the_atoms'_spins": 0.93, "shells_with_the_same_sign_of_a": "7 of 7", "same_strongest_shell": true, "mean_change_in_the_largest_principal_value_percent": 10}}, "host_crystal": {"space_group": "P6_3mc", "primitive_cell_Å": ["3.1071 0.0000 0.0000", "-1.5536 2.6908 0.0000", "0.0000 0.0000 4.9789"], "supercell_matrix": [[-4, 0, 0], [1, -2, 2], [2, 5, 0]], "nearest_image_Å": 12.4}, "run_times": ["a rough start in PBEsol or PBEsol+U, an HSE06 relaxation, and the couplings in HSE06 and then in the three other methods, and in PBEsol on a mesh, in VASP (160 atoms): 6,607 s on 16 vCPUs (Intel Xeon)."]}